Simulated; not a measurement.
{"formula": "HfTi4Rh5", "space_group": "P4/mmm", "property": "relaxed structure and formation energy", "method": {"name": "r²SCAN", "program": "dft", "known_error": "On alloys and other crystals with few anions or none in our tests, it missed measured formation enthalpies by 0.05 eV per atom and volumes by 1.5% on average. Its competing phases and elements may have used any of our builds. Put on one zero, their energies agreed within 0.13 meV per atom in nine of ten, but about one magnetic run in fifty ended in another state."}, "notes": ["A learned potential took the relaxation's first steps, and DFT finished it. No distortion of lower symmetry was looked for, except any that an order of spins or orbitals brings, so the crystal may be unstable against one.", "The values with spin–orbit coupling rest on a further run, with no atom moved. All the others leave it out.", "The hull is built from a list of measured and predicted phases of these elements, in the same method. Most of those were relaxed by a learned potential and then loosely by DFT, which in a few left the potential's cell as it was.", "In our tests the cohesive energies of 22 transition metals missed by 0.4 eV per atom on average, and a compound carries its elements' errors in proportion.", "The states at the Fermi level are averaged over about 0.1 eV.", "A label such as Ti1 counts that element's sites, in the structure's order.", "The formation energy is relative to hcp Hf, ω-Ti (lower in r²SCAN than its usual form) and fcc Rh.", "Our list of phases has no other structure of this formula, so none was compared."], "structure": {"cell": {"a": 3.057, "c": 16.275}, "sites": [["Hf", "1a", 0, 0, 0], ["Ti", "2g", 0, 0, 0.21], ["Ti", "2g", 0, 0, 0.4042], ["Rh", "1d", 0.5, 0.5, 0.5], ["Rh", "2h", 0.5, 0.5, 0.119], ["Rh", "2h", 0.5, 0.5, 0.3081]], "relaxed_in": "r²SCAN", "before_relaxation": {"source": "a calculated one from the Alexandria database", "space_group": "P4/mmm", "cell": {"a": 3.09, "c": 16.221}, "sites": [["Hf", "1a", 0, 0, 0], ["Ti", "2g", 0, 0, 0.2102], ["Ti", "2g", 0, 0, 0.4041], ["Rh", "1d", 0.5, 0.5, 0.5], ["Rh", "2h", 0.5, 0.5, 0.1181], ["Rh", "2h", 0.5, 0.5, 0.309]]}}, "values": {"formation_energy_eV_per_atom": -0.801, "energy_above_hull_meV_per_atom": 44, "cohesive_energy_eV_per_atom": 6.03, "band_gap_eV": 0.0, "states_at_fermi_level_per_eV_per_atom": 1.09, "unenhanced_sommerfeld_coefficient_mJ_per_K2_per_mol_of_atoms": 2.56, "density_g_per_cm3": 9.65, "volume_Å3_per_atom": 15.21, "magnetic_order": "none", "formation_energy_with_spin_orbit_eV_per_atom": -0.801, "band_gap_with_spin_orbit_eV": 0.0, "states_at_fermi_level_with_spin_orbit_per_eV_per_atom": 1.08, "dimensions_of_bonding": 3, "is_polar": false, "nearest_neighbours_Å": {"Ti–Rh": 2.62, "Hf–Rh": 2.9}, "neighbours": {"Hf": "8 Rh at 2.90 Å, 4 Hf at 3.06 Å and 2 Ti at 3.42 Å", "Ti1": "8 Rh (4 at 2.62 and 4 at 2.69 Å), 5 Ti (4 at 3.06 and 1 at 3.16 Å) and 1 Hf at 3.42 Å", "Ti2": "8 Rh at 2.67 Å and 6 Ti (4 at 3.06, 1 at 3.12 and 1 at 3.16 Å)", "Rh1": "8 Ti at 2.67 Å and 6 Rh (4 at 3.06 and 2 at 3.12 Å)", "Rh2": "4 Ti at 2.62 Å, 4 Hf at 2.90 Å and 5 Rh (4 at 3.06 and 1 at 3.08 Å)", "Rh3": "8 Ti (4 at 2.67 and 4 at 2.69 Å) and 6 Rh (4 at 3.06, 1 at 3.08 and 1 at 3.12 Å)"}, "lowest_mixture_of_other_formulas": [{"formula": "TiRh", "space_group": "Cmcm", "share_of_atoms": 0.7, "formation_energy_eV_per_atom": -0.814, "structure_is_by_analogy": true}, {"formula": "Hf2TiRh3", "space_group": "Immm", "share_of_atoms": 0.3, "formation_energy_eV_per_atom": -0.917, "structure_is_by_analogy": true}], "energy_above_that_mixture_meV_per_atom": 44}, "notes_on_the_results": {"notes": ["No lower state came from starting with parallel or opposed spins."]}, "run_times": {"relaxation_and_ground_state": ["The learned potential PET-MAD, first guess at the structure, which DFT may not use (10 atoms): 12 s on 4 vCPUs (Intel Xeon).", "r²SCAN single point, 15 runs (10 atoms): from 11 s (256 k-points, light settings) to 65 s (256 k-points, spin-polarised, light settings) on 4 vCPUs, summing to 7.3 min.", "r²SCAN single point, 5 runs (20 atoms, 128 k-points, spin-polarised, light settings): 15 to 23 s each on 16 vCPUs (AMD EPYC), summing to 94 s.", "r²SCAN relaxation (10 atoms, 288 k-points, 6 steps): 12 s on 16 vCPUs (AMD EPYC).", "r²SCAN single point with band energies (10 atoms, 324 k-points, bands at 162 k-points): 10 s on 16 vCPUs (AMD EPYC).", "r²SCAN single point with density of states (10 atoms, 162 k-points, 1,296-point k-mesh for the density of states): 19 s on 4 vCPUs (Intel Xeon).", "r²SCAN+SOC single point with density of states (10 atoms, 162 k-points, 1,296-point k-mesh for the density of states): 33 s on 16 vCPUs (AMD EPYC).", "Together these used 71 vCPU-minutes."]}}